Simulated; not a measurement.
{"series": "Rh(CH2CHCH2)3* + O* → Rh(CH2CHCH2)2(CH2CHCH)* + OH* on Rh(211)", "what_changes": "the layer that covers the face", "about": "These values are gathered from the members' own records, and the series may have further members that aren't given here. A pair of members is compared in the methods that have both. The methods disagree on it if two put it in opposite orders, each by more than any stated margin, and it's otherwise too close to tell if one is within that margin. Signs are counted likewise. A percentage is null where the mean size is within the margin. Agreement between methods doesn't show that they're right.", "quantities": [{"quantity": "the top above the reactants, in eV", "methods_and_checks": ["Plane-wave PAW DFT. rev-vdW-DF2 made the structures and vibrations, from starts that learned potentials proposed, and r²SCAN+rVV10, optB88-vdW and RPBE are single points on those structures. optB88-vdW is close kin to rev-vdW-DF2, so their agreement shows little. RPBE has no dispersion, so it binds large fragments too weakly, to the slab and to each other. A star marks what is adsorbed. Energies are electronic, with no zero-point energy unless they say so. PET-MAD ran with D3 dispersion. A covered cell keeps its whole layer, and no barrier to getting through that is counted. Against 15 barriers of small molecules on Ru, Rh, Ir and NiAl, derived from measurements (three are those of functionals that match molecular beams, one of them RPBE), the mean absolute error was 0.41 eV (46% of the mean size) in rev-vdW-DF2, 0.50 (55%) in r²SCAN+rVV10, 0.35 (39%) in optB88-vdW and 0.16 (18%) in RPBE. On average rev-vdW-DF2 put the 7 from the gas 0.56 eV (77%) too low, the 5 splittings on the surface 0.29 eV (31%) too low and the 3 recombinations 0.28 eV (22%) too high. In rev-vdW-DF2, 29 differences between them of over 0.2 eV (0.87 on average) were 58% off, and 86% had the right sign. So rev-vdW-DF2 missed our pass mark (0.2 eV and 25%, with differences under 50% off and 85% right in sign). RPBE met it. Trends between faces are barely tested. No measured case had a halogen, a precursor or a large ligand, or was on Mo or a silicide. That check is of clean faces. Among spectators only two values were checked, water's binding among O on Ru and CO's barrier to burning among O on Rh (with 0.44 of a layer, against the measured 0.5), and the mean absolute error was 0.18 eV (20% of the mean size) in rev-vdW-DF2, 0.33 (37%) in r²SCAN+rVV10, 0.18 (21%) in optB88-vdW and 0.27 (30%) in RPBE. These are too few for a pass."], "members": [{"member": "none", "rev-vdW-DF2": 1.25, "r²SCAN+rVV10": 1.35, "optB88-vdW": 1.26, "RPBE": 1.44}, {"member": "O*, 14 in the cell, or 7.9 a nm²", "note": "Its own record lists doubts. ", "rev-vdW-DF2": 1.32, "r²SCAN+rVV10": 1.4, "optB88-vdW": 1.54, "RPBE": 1.62}], "agreement": {"margin": 0.05, "all methods but RPBE": {"on_each_member's_sign": {"agree": 2, "disagree": 0}, "on_each_pair's_order": {"agree": 0, "disagree": 0, "too_close_to_tell": 1}}, "all methods": {"on_each_member's_sign": {"agree": 2, "disagree": 0}, "on_each_pair's_order": {"agree": 0, "disagree": 0, "too_close_to_tell": 1}}, "r²SCAN+rVV10 against rev-vdW-DF2": {"on_each_member's_sign": {"agree": 2, "disagree": 0}, "on_each_pair's_order": {"agree": 0, "disagree": 0, "too_close_to_tell": 1}, "mean_difference": 0.09, "mean_absolute_difference_as_percent_of_the_mean_size": 7.0, "mean_absolute_difference_in_changes_between_members_as_percent_of_their_mean_size": 28.6}, "optB88-vdW against rev-vdW-DF2": {"on_each_member's_sign": {"agree": 2, "disagree": 0}, "on_each_pair's_order": {"agree": 1, "disagree": 0}, "mean_difference": 0.115, "mean_absolute_difference_as_percent_of_the_mean_size": 8.9, "mean_absolute_difference_in_changes_between_members_as_percent_of_their_mean_size": 300.0}, "RPBE against rev-vdW-DF2": {"on_each_member's_sign": {"agree": 2, "disagree": 0}, "on_each_pair's_order": {"agree": 1, "disagree": 0}, "mean_difference": 0.245, "mean_absolute_difference_as_percent_of_the_mean_size": 19.1, "mean_absolute_difference_in_changes_between_members_as_percent_of_their_mean_size": 157.1}}}]}